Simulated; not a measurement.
{"formula": "MgSeO4", "space_group": "Cmcm", "property": "doping limits", "method": {"name": "r²SCAN supercells of the charged native defects, at one k-point, corrected for their size, and set against HSE06's band edges", "program": "VASP 6.6.1, with our DFT code for the band edges and the permittivity, and pydefect 0.10.1 for the correction", "known_error": "Where two crystals' limits differed by 0.75 eV or more, the one with the lower value had reached the higher measured carrier density in 26 of 26 p-type pairs, mostly against three oxides, and 36 of 47 n-type ones, and in wide gaps the limits can be too hopeful by 0.7 eV or more."}, "notes": ["The limits are from vacancies of Mg, Se and O; the vacancy of a whole SeO₄ ion; interstitial Mg, Se and O; the antisites O on Mg, O on Se, Mg on O, Se on O, Se on Mg and Mg on Se. Net charges are in brackets, with any spin. With its electrons paired, each is taken at its usual charges, or, if it has none, at growing charges of both signs, up to one that is too great for it, and beyond 4 only as far as its ions' full charges lead. Unpaired electrons are tried where one of those states has a level for them. A listed state needn't be the defect's stable one anywhere in the gap, and at a high charge may include carriers that the host traps beside it. No molecular ion was calculated as an interstitial. The supercell has 96 atoms, and its images lie 10.9 Å apart. There, at one mean-value k-point, away from Γ, VASP relaxed 106 defect structures with PBEsol, and then, with r²SCAN, each defect's best at each charge that it held. A relaxation stops, often at its first step in the second functional, once it is predicted to gain under 4 meV more in the first or 8 meV in the second, and that gain is counted. One that runs out of steps may have up to 50 meV left. The size correction (after Kumagai and Oba) uses a static permittivity of 5.5 to 9.4 by axis.", "A limit is the Fermi level at which the first of these native defects costs nothing, and says nothing of whether a dopant dissolves or is shallow.", "The remaining notes are on the crystal's structure and ground state.", "The gap in r²SCAN is typically 20 to 30% too narrow, by our tests."], "caution": "Some of these results are doubtful; see the notes after them.", "structure": {"cell": {"a": 5.441, "b": 8.197, "c": 6.504}, "sites": [["Mg", "4a", 0, 0, 0], ["Se", "4c", 0, 0.3517, 0.25], ["O", "8f", 0, 0.2444, 0.0406], ["O", "8g", 0.2472, 0.4717, 0.25]], "relaxed_in": "r²SCAN", "starting_structure": "a calculated one from the Materials Project"}, "values": {"host_band_gap_eV": 5.34, "p_type_limit_above_valence_band_eV": 1.25, "n_type_limit_below_conduction_band_eV": 1.21, "growth_for_these_limits": "the one that needs the least gas", "are_only_lower_bounds": true}, "ground_state": {"method": "r²SCAN", "program": "our DFT code", "energy_above_hull_meV_per_atom": 0, "magnetic_order": "none"}, "notes_on_the_results": {"notes": ["Aligned by the mean electrostatic potential, HSE06's valence-band top lies 0.88 eV below r²SCAN's, and its conduction-band bottom 0.48 eV above r²SCAN's, whose gap is 3.99 eV with the supercell's settings. The chemical potentials are bounded by the crystal's competing phases, calculated in our DFT code with r²SCAN at 0 K, and by O₂ at 1000 K and 1 bar, with free energies from CODATA and the NIST-JANAF tables. Any lower form of its own formula is ignored.", "p-type limit: 1.25 eV, counted from the valence-band top into the gap. With the Fermi level there, interstitial Mg (2+) costs nothing. This is with chemical potentials, counted from the elements at 0 K, of −6.14 eV for Mg, −1.47 eV for Se and −0.45 eV for O, in equilibrium with solid MgSeO₃ (structure by analogy) and solid MgSe₂O₅ from the Materials Project. By these energies the crystal can't form from O₂ at 1000 K and 1 bar (−1.10 eV for O), so the growth that needs the least of that gas is taken, whether or not it is the best. For p-type doping it is usually the worst. The limit depends on how stable solid MgSeO₃ really is, for which only a predicted structure was used.", "In that growth, with the Fermi level at the valence-band top, the formation energies, in the order in which the donors would pin it, are −2.50 eV for interstitial Mg (2+), −1.37 eV for the SeO₄ vacancy (2+), −1.05 eV for Mg on O (2+), −0.46 eV for the O vacancy (+, spin 1/2), −1.17 eV for Mg on O (3+, spin 1/2), −0.28 eV for Se on Mg (2+), −0.09 eV for Se on O (4+), 0.14 eV for Se on O (3+, spin 1/2), 0.29 eV for interstitial Se (4+), 0.29 eV for interstitial Se (3+, spin 1/2), 1.07 eV for Se on O (2+), 1.46 eV for interstitial Mg (+, spin 1/2), 1.53 eV for Se on Mg (+, spin 1/2), 1.92 eV for Mg on O (+, spin 1/2), 4.02 eV for Se on O (+, spin 1/2), 4.43 eV for O on Mg (+, spin 1/2) and 7.03 eV for O on Se (+, spin 1/2). Interstitial Mg (2+) has 6 O at 1.98 to 2.34 Å.", "n-type limit: 1.21 eV, counted from the conduction-band bottom into the gap. With the Fermi level there, the Mg vacancy (2−) costs nothing. This is with chemical potentials, counted from the elements at 0 K, of −5.50 eV for Mg, −2.11 eV for Se and −0.45 eV for O, in equilibrium with solid MgSeO₃ (structure by analogy) and solid MgO from the Materials Project. By these energies the crystal can't form from O₂ at 1000 K and 1 bar (−1.10 eV for O), so the growth that needs the least of that gas is taken, whether or not it is the best. For p-type doping it is usually the worst. The limit depends on how stable solid MgSeO₃ really is, for which only a predicted structure was used.", "In that growth, with the Fermi level at the conduction-band bottom, the formation energies, in the order in which the acceptors would pin it, are −2.42 eV for the Mg vacancy (2−), −0.80 eV for O on Mg (2−, spin 1), −0.30 eV for O on Mg (3−, spin 1/2), −0.17 eV for interstitial O (2−), 0.52 eV for O on Mg (4−), 1.45 eV for Mg on Se (4−), 2.52 eV for the Se vacancy (6−), 1.75 eV for Mg on Se (3−, spin 1/2), 2.54 eV for the Se vacancy (4−), 2.81 eV for Mg on O (4−), 2.32 eV for Mg on O (3−, spin 1/2), 1.91 eV for Mg on O (2−), 2.89 eV for O on Se (3−, spin 1/2), 0.97 eV for the Mg vacancy (−, spin 1/2), 1.46 eV for interstitial O (−, spin 1/2), 3.12 eV for O on Se (2−), 3.58 eV for the Se vacancy (2−), 1.87 eV for O on Mg (−, spin 1/2), 3.87 eV for Se on O (2−), 2.94 eV for Mg on O (−, spin 1/2), 4.64 eV for Se on O (−, spin 1/2), 5.03 eV for the Se vacancy (−, spin 3/2) and 5.13 eV for O on Se (−, spin 1/2). Where a defect costs more at a greater charge, by these energies it never takes that charge with the Fermi level in the gap. For a lower form of the Se vacancy (6−) and a lower form of the Se vacancy (2−) there is only a rough estimate from PBEsol, by which each would pin the Fermi level later. Around the Mg vacancy (2−), its 6 nearest O (at first 2.02 to 2.14 Å away) move about 0.15 Å outwards.", "HSE06 often falls short in a gap this wide. DD-RSH-CAM, a hybrid whose exact exchange follows the crystal's screening in r²SCAN, puts the band edges 8.1 eV apart, by our DFT code and without spin–orbit coupling. In oxides that is often 0.5 eV or more too wide. With its edges in place of HSE06's, the same defects would give a p-type limit of 3.07 eV and an n-type limit of 2.11 eV. That can't be trusted across so large a difference, but the limits from HSE06 are probably too hopeful.", "The O vacancy (2+), interstitial Se (6+), interstitial Se (5+), O on Mg (2+), O on Se (2+), Mg on O (4+), Se on O (6+), Se on O (5+), Se on Mg (4+) and Se on Mg (3+) are left out, since each doesn't hold that charge here, and takes electrons from the valence band or from distant atoms. The Se vacancy (5−), the Se vacancy (3−), O on Se (4−), Se on O (4−) and Se on O (3−) are left out, since each doesn't hold that charge here, and gives electrons to the conduction band or to distant atoms. Whether a defect holds a charge was tested only in PBEsol or r²SCAN, so a state that is left out might be held with the Fermi level between r²SCAN's band edge and HSE06's. One of the runs for each of O on Se (2+) and the Se vacancy (−, spin 3/2) gave no usable energy, so a cheaper form may have been missed."]}, "run_times": {"this_property": ["Our DFT code, r²SCAN single point (12 atoms, 60 k-points): 7 s on 4 vCPUs (AMD EPYC).", "Our DFT code, HSE06 single point with band energies (12 atoms, 45 k-points, bands at 2 k-points): 25 s on 16 vCPUs (AMD EPYC).", "Our DFT code, r²SCAN single point with band energies (12 atoms, 180 k-points, bands at 4 k-points): 11 s on 4 vCPUs (AMD EPYC).", "Our DFT code, r²SCAN DFPT Γ-point phonons, permittivity and Born charges with their ground state (12 atoms, 60 k-points, further k-points of its own for the field's response): 22 s on 16 vCPUs (AMD EPYC).", "pydefect, finite-size charge corrections, 147 runs: 2 to 4 s each on 4 vCPUs, summing to 6.4 min.", "Our DFT code, r²SCAN DFPT permittivity and Born charges with their ground state (12 atoms, 60 k-points, further k-points of its own for the field's response): 11 s on 16 vCPUs (AMD EPYC).", "Our DFT code, RPA@r²SCAN dielectric matrix at one q-point with its ground state (12 atoms, 4 k-points, 1,302 empty bands, 150 eV screening cutoff): 24 s on 16 vCPUs (AMD EPYC).", "Our DFT code, DD-RSH-CAM single point (12 atoms, 45 k-points): 23 s on 16 vCPUs (AMD EPYC).", "Our DFT code, DD-RSH-CAM's screened stand-in single point with band energies (12 atoms, 45 k-points, bands at 2 k-points): 32 s on 16 vCPUs (AMD EPYC).", "Its runs, timed or not, include those on the perfect crystal, and any on an element, but not those behind its hull of competing phases."]}}